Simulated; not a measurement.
{"formula": "C9H14BrNO", "space_group": "Cc", "property": "spin–orbit splittings at the band edges", "method": {"name": "r²SCAN with spin–orbit coupling", "program": "dft", "known_error": "In our tests on 11 semiconductors with no atom heavier than tellurium, r²SCAN's split-off energies were typically 5% under the measured ones (in Carrier and Wei, arXiv:cond-mat/0403409), while its gaps are usually too narrow, and its spin splittings have had only one test against measurement (Sakano et al., arXiv:1205.3005)."}, "notes": ["The bands, and so the gap, were made self-consistent with spin–orbit coupling, with no atom moved.", "Coordinates of k are in the reciprocal axes of the conventional cell.", "The remaining notes are on the crystal's structure and ground state.", "In a crystal of molecules, the gap in r²SCAN+rVV10 was typically 35 to 45% narrower than by G₀W₀ in our tests."], "values": {"r²SCAN_gap_without_the_coupling_eV": 3.68, "r²SCAN_gap_with_the_coupling_eV": 3.68, "valence_top_at": "near k = (0.44, 0.98, −0.13)", "conduction_bottom_at": "near k = (0.15, 0.98, 0.21)", "valence_spin_splitting_meV": 2, "conduction_spin_splitting_meV": 2}, "structure": {"cell": {"a": 5.888, "b": 18.571, "c": 8.048, "beta": 95.32}, "sites": [["C", "4a", 0, 0.0514, 0], ["C", "4a", 0.0279, 0.3036, 0.0599], ["C", "4a", 0.1355, 0.1594, 0.4135], ["C", "4a", 0.1614, 0.1052, 0.2716], ["C", "4a", 0.1579, 0.0969, 0.9025], ["C", "4a", 0.3371, 0.1391, 0.175], ["C", "4a", 0.3462, 0.2074, 0.4178], ["C", "4a", 0.3833, 0.114, 0.0072], ["C", "4a", 0.4435, 0.4105, 0.659], ["H", "4a", 0.081, -0.0006, 0.0327], ["H", "4a", 0.0735, 0.1473, 0.8622], ["H", "4a", 0.1197, 0.1339, 0.5336], ["H", "4a", 0.1849, 0.2752, 0.0404], ["H", "4a", 0.1967, 0.0691, 0.7888], ["H", "4a", 0.2301, 0.0537, 0.3214], ["H", "4a", 0.3041, 0.2648, 0.4192], ["H", "4a", 0.328, 0.4428, 0.7279], ["H", "4a", 0.3435, 0.4605, 0.4208], ["H", "4a", 0.3555, 0.3595, 0.6282], ["H", "4a", 0.4852, 0.1539, 0.9474], ["H", "4a", 0.4622, 0.2121, 0.6766], ["H", "4a", 0.4855, 0.0645, 0.0202], ["H", "4a", 0.4819, 0.3084, 0.883], ["O", "4a", 0.098, 0.2664, 0.7078], ["N", "4a", 0.4378, 0.1933, 0.2537], ["Br", "4a", 0.1186, 0.4055, 0.0871]], "relaxed_in": "r²SCAN+rVV10", "starting_structure": "a measured one from the Crystallography Open Database"}, "ground_state": {"method": "r²SCAN+rVV10", "program": "dft", "energy_above_hull_meV_per_atom": 224, "magnetic_order": "none"}, "notes_on_the_results": {"notes": ["Without the coupling, neither edge is a threefold level that lies clear of the other bands, so no split-off energy is given.", "Spins at the valence edge: the band's two branches lie 1.9 meV apart. The edge is a valley away from the k-points at which time reversal makes them meet, so it has no linear coefficient.", "Spins at the conduction edge: the band's two branches lie 1.8 meV apart. The edge is a valley away from the k-points at which time reversal makes them meet, so it has no linear coefficient.", "The remaining notes are on the crystal's structure and ground state.", "Its volume ends 7% smaller than in the measured structure from which it began. The calculation leaves out thermal and zero-point expansion."]}, "run_times": {"this_property": ["r²SCAN single point, 2 runs (52 atoms): 10 s (24 k-points) and 19 s (108 k-points) on 16 vCPUs (AMD EPYC).", "r²SCAN single point with band energies, 3 runs (52 atoms, 24 k-points): from 18 s (bands at 39 k-points) to 26 s (bands at 82 k-points) on 16 vCPUs (AMD EPYC), summing to 62 s.", "r²SCAN+SOC single point with band energies (52 atoms, 24 k-points, with a search for the band edges over many further k-points): 69 s on 16 vCPUs (AMD EPYC).", "Together these used 43 vCPU-minutes."]}}